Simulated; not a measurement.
{"formula": "BaSi7P10", "space_group": "P1", "property": "surface energy and band edges", "of": {"face": "(1 2 -1)", "terminations": ["Si, with 2 P at 1.90 Å beneath it as cut", "6 Si, with BaP8 at 0.69 Å beneath it as cut"]}, "method": {"name": "r²SCAN on a slab", "program": "dft"}, "notes": ["The cut parts a slightly buckled plane of atoms, and a face that ends in the whole plane can have very different values.", "The cut breaks 7.1 Si–P (2.25 to 2.30 Å) and 4.8 Ba–P (3.44 to 3.59 Å) bonds per nm², for the two new faces together.", "The slab's two sides differ, so its energy and stress are their means, and any pair of numbers is in the order of the terminations.", "The slab is bare and stoichiometric. A learned potential (PET-OMat) chose its cut."], "caution": "Some of these results are doubtful; see the notes after them.", "structure": {"cell": {"a": 6.218, "b": 8.157, "c": 8.203, "alpha": 106.8, "beta": 98.75, "gamma": 105.32}, "sites": [["Ba", "1a", -0.002, 0.0011, 0.0004], ["Si", "1a", 0.0407, 0.825, 0.4482], ["Si", "1a", 0.2354, 0.586, 0.0878], ["Si", "1a", 0.4145, 0.2986, 0.7394], ["Si", "1a", 0.4861, 0.6427, 0.5236], ["Si", "1a", 0.5692, 0.0114, 0.3634], ["Si", "1a", 0.6651, 0.3833, 0.1722], ["Si", "1a", 0.9463, 0.4645, 0.6196], ["P", "1a", 0.1008, 0.3566, 0.8182], ["P", "1a", 0.2087, 0.7265, 0.6459], ["P", "1a", 0.2784, 0.092, 0.4575], ["P", "1a", 0.3527, 0.4327, 0.2535], ["P", "1a", 0.4493, 0.8453, 0.0837], ["P", "1a", 0.5436, 0.1678, 0.9136], ["P", "1a", 0.6659, 0.554, 0.7262], ["P", "1a", 0.7554, 0.9069, 0.5576], ["P", "1a", 0.8352, 0.255, 0.3486], ["P", "1a", 0.9178, 0.6393, 0.1659]], "relaxed_in": "r²SCAN", "starting_structure": "a calculated one from the Open Quantum Materials Database", "slab": {"atoms": 108, "thickness_A": 17.7, "surface_cell": {"a": 9.51, "b": 13.27, "gamma": 88.1}}}, "values": {"mean_surface_energy_J_per_m2": null, "ionisation_energy_eV": null, "electron_affinity_eV": null}, "ground_state": {"method": "r²SCAN", "program": "dft", "energy_above_hull_meV_per_atom": 0, "magnetic_order": "none"}, "notes_on_the_results": {"notes": ["As cut, the slab has an electric field inside, from a polar cut or from charge that passes between its sides, and it wasn't relaxed. Another termination of this face needn't have one. Such a field tilts a slab's levels, and makes its energy depend on its thickness. So its figures are unreliable, and none is given as a value.", "The remaining notes are on the crystal's structure and ground state.", "At its size, the gap in r²SCAN is typically 20 to 40% too narrow, by our tests, and can be under half the real one."], "on_the_method": {"known_error": "None applies, since it gives no value."}}, "run_times": {"this_property": ["The learned potential PET-OMat, first guess at the structure, which DFT may not use (18 atoms): 11 s on 4 vCPUs (AMD EPYC).", "The learned potential PET-OMat, screening and relaxations of candidate slabs, 6 runs (at most 128 atoms): from 70 s (1 face) to 10 min (20 faces) on 16 vCPUs, summing to 18 min.", "r²SCAN single point, 51 runs: from 8 s (18 atoms, 54 k-points) to 6.8 min (108 atoms, 36 k-points, cell with vacuum) on 16 vCPUs (AMD EPYC), summing to 94 min.", "r²SCAN single point (18 atoms, 36 k-points): 25 s on 4 vCPUs (AMD EPYC).", "r²SCAN relaxation in a fixed cell, 8 runs (cell with vacuum): from 31 s (36 atoms, 6 k-points, 7 steps) to 3.6 min (108 atoms, 15 k-points, 7 steps) on 16 vCPUs (AMD EPYC), summing to 14 min.", "HSE06 single point with band energies (18 atoms, 45 k-points, bands at 5 k-points): 38 s on 32 vCPUs (AMD EPYC).", "r²SCAN single point with band energies, 2 runs: 8 s (18 atoms, 45 k-points, bands at 1 k-point) and 50 s (54 atoms, 15 k-points, bands at 17 k-points, cell with vacuum) on 16 vCPUs (AMD EPYC).", "r²SCAN single point with band energies (18 atoms, 36 k-points, bands at 1 k-point): 26 s on 4 vCPUs (AMD EPYC).", "HSE06 single point, 2 runs (6 k-points, cell with vacuum): 4.0 min (36 atoms) and 36 min (72 atoms) on 16 vCPUs (AMD EPYC).", "HSE06 single point (72 atoms, 8 k-points, cell with vacuum): 43 min on 32 vCPUs (AMD EPYC).", "Together these used 68 vCPU-hours.", "These runs were for 11 cuts of its faces together."]}}